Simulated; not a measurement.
{"conductor": "Nb (bcc)", "boundary": "Σ33 (554)[1-10] symmetric tilt boundary", "disorientation_deg": 59.0, "series": ["The resistance of grain boundaries in Nb (bcc): symmetric tilt about [1-10]", "The resistance of the Σ33 (554)[1-10] symmetric tilt boundary in cubic conductors"], "method": "Landauer transmission at zero bias between two semi-infinite perfect crystals, from plane-wave PAW DFT in our DFT code, in r²SCAN, PBEsol and LAK (the meta-GGA of Lebeda, Aschebrock and Kümmel), all on one structure. The junction's potential comes from a slab of 120 atoms, with about 15 Å or more of each crystal, k-points that span 38 Å or more, a Gaussian smearing of 0.1 eV and no search for lower electronic states. Each crystal's potential comes from a bulk run of its own. The plane waves fade out smoothly around 330 eV in r²SCAN, 300 eV in PBEsol and 570 eV in LAK. The conductance per area, G, is averaged over the electrons' energies at 300 K, with the atoms at rest, and is summed over 171 inequivalent k-points in r²SCAN, which the program refined. With G₁ and G₂ the perfect crystals' ballistic conductances, the specific resistance is 1/G − (1/G₁ + 1/G₂)/2, a formula that takes the arriving electrons' directions to be randomised. 1 fΩ m² is 10⁻¹⁵ Ω m². In r²SCAN, PBEsol and LAK we left out the program's second self-consistent run, at 300 K and on refined k-points.", "structure_found_by": "The clean boundary is flat, ordered and at 0 K. 1,920 trials on interatomic potentials, ranked by the learned potential PET-MAD, proposed its forms. r²SCAN relaxed the best in a periodic bicrystal, whose boundaries are about 13 Å apart, and this is the lowest that ended soundly, or the simplest that ties with it. It was then set between two perfect crystals at r²SCAN's lattice, which were held at the offset of that bicrystal's grains, and r²SCAN relaxed the 19 Å between them again, in a slab with about 7 Å or more of each.", "tests": "On 15 ordered grain boundaries in 11 conductors, 25 Å of each crystal in the slab changed the resistance by at most 0.5%. Relaxing a region about 10 Å thicker around each of those boundaries changed its resistance by at most 2%. As a second code, SIESTA with TBtrans repeated 200 of our smaller ordered boundaries in PBEsol, on the same structures and by the same formula. Of those, 95 had a guest, and 183 were drawn at random. It gave no result on 2 more. Our DFT code's whole resistance differed from SIESTA's by a median 1.3%, and by at most 20%.", "lab_check": "This method missed its lab check. As a share of what measured polycrystals show for each boundary crossed, which is itself uncertain by up to twofold, the median resistance of clean coincidence boundaries was about 90% in Al, 20% in Cu and 20% in Ni. Against less certain measurements it was about 50% in Au and 80% in Mo. Aluminium's coherent twin resisted 9 times as much as in its one measurement, in each of two programs. Earlier studies by this method missed too, as real boundaries in bulk metals resisted more than the calculated ones.", "doubts": ["Some of these results are doubtful; see the notes after them."], "results": {"r²SCAN": {"specific_resistance_fOhm_m2": 0.533, "conductance_per_fOhm_m2": 0.9376, "perfect_crystal's_ballistic_conductance_per_fOhm_m2": 1.87, "percent_of_channels_reflected": 50.0, "program's_estimate_of_the_k_sum's_error_in_the_conductance_percent": 0.7}, "PBEsol": {"specific_resistance_fOhm_m2": 0.516, "conductance_per_fOhm_m2": 0.9577, "perfect_crystal's_ballistic_conductance_per_fOhm_m2": 1.89, "percent_of_channels_reflected": 49.4, "program's_estimate_of_the_k_sum's_error_in_the_conductance_percent": 0.7}, "LAK": {"specific_resistance_fOhm_m2": 0.551, "conductance_per_fOhm_m2": 0.9142, "perfect_crystal's_ballistic_conductance_per_fOhm_m2": 1.84, "percent_of_channels_reflected": 50.4, "program's_estimate_of_the_k_sum's_error_in_the_conductance_percent": 0.5}}, "range_across_methods_as_percent_of_their_mean": 6.6, "resistivity_that_one_such_boundary_across_a_line_every_10_nm_would_add_uOhm_cm": {"r²SCAN": 5.33, "PBEsol": 5.16, "LAK": 5.51}, "copper_calculated_likewise": {"boundary": "Σ5 (210)[001] symmetric tilt boundary", "specific_resistance_fOhm_m2": {"r²SCAN": 0.142, "PBEsol": 0.14, "LAK": 0.146}, "this_boundary's_over_that": {"r²SCAN": 3.8, "PBEsol": 3.7, "LAK": 3.8}}, "the_boundary": {"about": "In r²SCAN, for the clean boundary in the periodic bicrystal. A bond joins atoms within 3.99 Å. An atom is disturbed if its neighbours lie, as a root mean square, over a tenth of the shortest bond from their places in either grain.", "lattice_constants_A": [3.303, 3.303, 3.303], "energy_J_m2": 1.257, "excess_volume_A3_per_A2": 0.1, "repeat's_area_A2": 44.3, "the_boundary's_plane_is": "no mirror or glide plane", "disturbed_atoms_per_nm2": 27.1, "net_bonds_missing_per_nm2": 4.5, "shortest_distances_A": {"bicrystal": {"Nb–Nb": 2.47}, "bulk": {"Nb–Nb": 2.86}}}, "its_electrons": {"method": "r²SCAN", "percent_reflected_at_0.15_eV_below_the_Fermi_level_at_it_and_0.15_eV_above": [52, 50, 48], "least_and_most_Bader_charge_e": {"between_the_crystals": {"Nb": [-0.26, 0.19]}, "in_the_lower_crystal": {"Nb": 0.0}}}, "structure": {"repeat_in_the_plane_A": [[4.6718, 0.0, 0.0], [-2.3359, 9.4884, 0.0]], "lower_crystal": {"fills_the_heights_below_A": 3.287, "vectors_A": [[-4.6718, 0.0, 0.0], [-2.3359, -9.4884, 0.0], [2.3359, 4.0254, 0.4066]], "atoms_A": [["Nb", 2.336, 3.835, 6.337]]}, "atoms_between_A": [["Nb", 2.336, 4.124, 3.491], ["Nb", 0.0, 8.155, 3.887], ["Nb", 0.0, 2.689, 4.301], ["Nb", 2.336, 6.715, 4.698], ["Nb", 2.336, 1.236, 5.106], ["Nb", 0.0, 5.285, 5.534], ["Nb", 2.336, 9.292, 5.935], ["Nb", 2.336, 3.824, 6.346], ["Nb", 0.0, 7.854, 6.76], ["Nb", 0.0, 2.385, 7.141], ["Nb", 2.336, 6.44, 7.58], ["Nb", 2.336, 0.92, 7.946], ["Nb", 0.0, 4.994, 8.32], ["Nb", 2.336, 8.988, 8.804], ["Nb", 2.336, 3.522, 9.208], ["Nb", 0.0, 7.588, 9.598], ["Nb", 0.0, 2.074, 9.879], ["Nb", 2.336, 6.186, 10.599], ["Nb", 2.336, 0.679, 10.879], ["Nb", 0.0, 4.718, 10.919], ["Nb", 2.336, 8.763, 11.8], ["Nb", 0.0, 7.476, 12.301], ["Nb", 2.336, 3.497, 12.331], ["Nb", 0.0, 1.937, 12.475], ["Nb", 0.0, 4.956, 13.469], ["Nb", 2.336, 0.888, 13.812], ["Nb", 2.336, 6.457, 13.959], ["Nb", 0.0, 2.534, 14.871], ["Nb", 0.0, 7.864, 14.937], ["Nb", 2.336, 3.937, 15.435], ["Nb", 2.336, 9.338, 15.632], ["Nb", 0.0, 5.386, 16.203], ["Nb", 2.336, 1.269, 16.604], ["Nb", 2.336, 6.826, 16.98], ["Nb", 0.0, 2.771, 17.492], ["Nb", 0.0, 8.234, 17.776], ["Nb", 2.336, 4.235, 18.245], ["Nb", 0.0, 0.155, 18.614], ["Nb", 0.0, 5.688, 19.032], ["Nb", 2.336, 1.602, 19.439], ["Nb", 2.336, 7.116, 19.868], ["Nb", 0.0, 3.056, 20.261], ["Nb", 0.0, 8.533, 20.678], ["Nb", 2.336, 4.511, 21.059], ["Nb", 0.0, 0.479, 21.498], ["Nb", 0.0, 5.949, 21.889]], "upper_crystal": {"fills_the_heights_above_A": 22.09, "vectors_A": [[4.6718, 0.0, 0.0], [2.3359, 9.4884, 0.0], [-2.3359, -4.0254, 0.4066]], "atoms_A": [["Nb", 0.0, 5.654, 19.041]]}}, "notes_on_the_results": {"doubts": ["In the transmission's longer slab r²SCAN leaves a force of 0.11 eV/Å on a relaxed atom."]}, "run_times": ["r²SCAN relaxation between two leads, in our DFT code (80 atoms): 181 s on 32 vCPUs (AMD EPYC 9755).", "r²SCAN transmission in our DFT code (120 atoms): 58 s on one H100.", "PBEsol transmission in our DFT code (120 atoms): 57 s on one H100.", "LAK transmission in our DFT code (120 atoms): 87 s on one H100."]}